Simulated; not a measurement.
{"formula": "CsTiPSe5", "space_group": "P-1", "property": "relaxed structure and formation energy", "method": {"name": "r²SCAN+rVV10", "program": "dft"}, "notes": ["A learned potential took the relaxation's first steps, and DFT finished it. No distortion of lower symmetry was looked for, except any that an order of spins or orbitals brings, so the crystal may be unstable against one.", "The hull is built from a list of measured and predicted phases of these elements, in the same method. Most of those were relaxed by a learned potential and then loosely by DFT, which in a few left the potential's cell as it was.", "In our tests the cohesive energies of 22 transition metals missed by 0.4 eV per atom on average, and a compound carries its elements' errors in proportion.", "A label such as Se1 counts that element's sites, in the structure's order.", "Our list of phases has no other structure of this formula, so none was compared.", "The gap in r²SCAN+rVV10 is typically 20 to 30% too narrow, by our tests."], "caution": "Some of these results are doubtful; see the notes after them.", "values": {"formation_energy_eV_per_atom": -0.92, "energy_above_hull_meV_per_atom": 0, "cohesive_energy_eV_per_atom": 3.76, "band_gap_eV": 1.11, "gap_is_direct": false, "least_direct_gap_eV": 1.24, "density_g_per_cm3": 4.32, "volume_Å3_per_atom": 29.14, "magnetic_order": "none", "dimensions_of_bonding": 3, "is_polar": false, "nearest_neighbours_Å": {"P–Se": 2.14, "Ti–Se": 2.44, "Cs–Se": 3.6}, "neighbours": {"Cs": "10 Se at 3.60 to 4.42 Å and 1 Cs at 4.12 Å [2 more Se at 4.87 to 4.98 Å]", "Ti": "6 Se at 2.44 to 2.74 Å [TiSe₆ octahedron, uneven bonds, angles 82 to 104°]", "P": "4 Se at 2.14 to 2.25 Å", "Se1": "1 P at 2.25 Å, 2 Ti at 2.73 and 2.74 Å and 1 Cs at 3.66 Å", "Se2": "2 Ti at 2.44 and 2.45 Å (86° apart) and 2 Cs at 3.91 and 4.42 Å", "Se3": "1 P at 2.14 Å and 4 Cs at 3.60 to 3.78 Å", "Se4": "1 P at 2.23 Å, 1 Ti at 2.55 Å (P–Se–Ti 91°) and 1 Cs at 3.67 Å", "Se5": "1 P at 2.22 Å, 1 Ti at 2.57 Å (P–Se–Ti 90°) and 2 Cs at 3.72 and 4.01 Å"}, "shortest_distances_of_other_pairs_Å": {"Ti–Ti": 3.32, "Cs–P": 4.15}, "lowest_mixture_of_other_formulas": [{"formula": "CsPSe3", "space_group": "P3_121", "share_of_atoms": 0.625, "formation_energy_eV_per_atom": -0.675, "structure_is_by_analogy": true}, {"formula": "TiSe2", "space_group": "P-3m1", "share_of_atoms": 0.375, "formation_energy_eV_per_atom": -1.304, "structure_is_from": "the Materials Project"}], "energy_above_that_mixture_meV_per_atom": -9}, "structure": {"cell": {"a": 6.903, "b": 7.459, "c": 9.524, "alpha": 104.84, "beta": 99.56, "gamma": 91.45}, "sites": [["Cs", "2i", 0.2288, 0.1748, 0.4878], ["Ti", "2i", 0.0005, 0.7774, 1.0006], ["P", "2i", 0.2199, 0.5949, 0.2741], ["Se", "2i", 0.0993, 0.4487, 0.833], ["Se", "2i", 0.1687, 0.963, 0.8729], ["Se", "2i", 0.27, 0.6776, 0.5103], ["Se", "2i", 0.332, 0.3256, 0.1681], ["Se", "2i", 0.3351, 0.8023, 0.1719]], "relaxed_in": "r²SCAN+rVV10", "before_relaxation": {"source": "a guess, made by putting other elements into another crystal's structure, and relaxing or resizing it with learned potentials", "space_group": "P-1", "cell": {"a": 7.391, "b": 7.528, "c": 10.196, "alpha": 110, "beta": 100.96, "gamma": 90.37}, "sites": [["Cs", "2i", 0.2345, 0.2323, 0.4851], ["Ti", "2i", 0.0005, 0.7782, 0.9986], ["P", "2i", 0.2086, 0.626, 0.2648], ["Se", "2i", 0.0919, 0.4261, 0.8413], ["Se", "2i", 0.1516, 0.9456, 0.8765], ["Se", "2i", 0.2617, 0.7369, 0.494], ["Se", "2i", 0.3145, 0.345, 0.1692], ["Se", "2i", 0.3158, 0.8154, 0.1663]]}}, "notes_on_the_results": {"notes": ["The crystal's relaxation moved far from the starting structure.", "Through its 6 Se, Ti shares edges with 2 Ti and 2 P. Through its 4 Se, P shares edges with 2 Ti. That count leaves out Cs.", "The formation energy is relative to bcc Cs, ω-Ti (lower in r²SCAN+rVV10 than its usual form), black P (measured enthalpies usually start from red P or else from white P, which lies higher) and trigonal Se.", "No lower state came from starting with parallel or opposed spins.", "The band gap is indirect, from a point near k = (0, 0.37, −0.39) to the zone-boundary point k = (0, 0, 0.5). The least direct gap lies at a point near k = (0.04, 0.07, 0.44). Here k is in the reciprocal axes of the conventional cell."], "on_the_method": {"known_error": "On compounds with a large volume per atom in our tests, it missed measured formation enthalpies by 0.06 eV per atom and volumes by 1.7% on average. Its competing phases and elements may have used any of our builds. Put on one zero, their energies agreed within 0.13 meV per atom in nine of ten, but about one magnetic run in fifty ended in another state."}}, "run_times": {"relaxation_and_ground_state": ["The learned potential PET-MAD, first guess at the structure, which DFT may not use (16 atoms): 12 s on 4 vCPUs (AMD EPYC).", "r²SCAN+rVV10 single point, 3 runs (16 atoms): from 13 s (18 k-points, spin-polarised, light settings) to 16 s (96 k-points) on 16 vCPUs (Intel Xeon), summing to 45 s.", "r²SCAN+rVV10 single point (16 atoms, 18 k-points, light settings): 21 s on 4 vCPUs (Intel Xeon).", "r²SCAN+rVV10 relaxation, 2 runs (16 atoms): 6 s (24 k-points, 2 steps) and 24 s (18 k-points, 10 steps) on 16 vCPUs.", "r²SCAN+rVV10 single point with band energies, 3 runs (16 atoms, 24 k-points): from 11 s (bands at 30 k-points) to 31 s (bands at 107 k-points) on 16 vCPUs (Intel Xeon), summing to 60 s.", "Together these used 38 vCPU-minutes."]}}